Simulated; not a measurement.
{"formula": "CsGaSnS4", "space_group": "P2_1/m", "property": "Mössbauer parameters", "of": {"nucleus": "119Sn"}, "method": {"name": "r²SCAN+rVV10", "program": "dft", "known_error": "In our tests its isomer shifts missed 27 measured ones by 0.12 mm/s on average, and its splittings were typically a quarter off, and too large for tin(II)."}, "notes": ["The parameters are for atoms at rest. Velocities are for the γ ray of 23.87 keV. The splitting has the sign of eQVzz, for the excited level's tabulated quadrupole moment Q of −132 mb (Stone, IAEA, INDC(NDS)-0833, 2021).", "The isomer shift is against CaSnO₃ or SnO₂, from the density at the nucleus by a straight line that is fitted to the measured shifts of 27 sites. How well it ranks similar crystals hasn't been tested.", "Spin–orbit coupling is left out, which can move the gradients at and beside Sn. In our tests it moved some heavy elements' by next to nothing, and Bi's in Bi₂Se₃ by over half.", "The remaining notes are on the crystal's structure and ground state.", "The gap in r²SCAN+rVV10 is typically 20 to 30% too narrow, by our tests."], "structure": {"cell": {"a": 6.171, "b": 7.354, "c": 9.329, "beta": 106.49}, "sites": [["Cs", "2e", 0.2299, 0.25, 0.4031], ["Ga", "2e", 0.6624, 0.25, 0.8163], ["Sn", "2e", 0.1723, 0.25, 0.8302], ["S", "2e", 0.8276, 0.25, 0.6233], ["S", "2e", 0.9773, 0.25, 1.0177], ["S", "4f", 0.4173, 0.0103, 0.7939]], "relaxed_in": "r²SCAN+rVV10", "starting_structure": "a calculated one from the Alexandria database"}, "values": {"sites": {"Sn": {"isomer_shift_mm_per_s": 1.32, "quadrupole_splitting_mm_per_s": 0.77, "Vzz_1e21_V_per_m2": -8.96, "asymmetry": 0.46, "Vzz_axis": "at 16° to its shortest bond (to S)"}}}, "ground_state": {"method": "r²SCAN+rVV10", "program": "dft", "energy_above_hull_meV_per_atom": 71, "magnetic_order": "none"}, "notes_on_the_results": {"notes": ["By Löwdin's projections, Sn's valence shell holds 1.14 s and 1.91 p electrons, of which the p orbital along the axis of Vzz holds 0.65 electrons, and the two across it 0.63 each on average. These counts move charge from anions to cations, so they compare only between sites with like neighbours, and to about 0.03 electron. In our tests an imbalance of under 0.2 electron followed the gradient poorly. In a few test crystals an s electron was worth about +3.6 mm/s of shift, and a p electron −0.4."]}, "run_times": {"this_property": ["r²SCAN+rVV10 single point with electric field gradients (14 atoms, 96 k-points): 19 s on 16 vCPUs (Intel Xeon).", "r²SCAN+rVV10 single point (14 atoms, 96 k-points): 28 s on 16 vCPUs (Intel Xeon).", "Together these used 13 vCPU-minutes."]}}